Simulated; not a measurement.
{"formula": "MnS", "space_group": "Fm-3m", "property": "a magnetic insulator's quasiparticle gap, and each spin's band edges", "method": {"name": "spin-polarised G₀W₀, starting from the crystal as relaxed in r²SCAN", "program": "VASP 6.6.1", "settings": {"start": "r²SCAN"}, "as_run": ["G₀W₀ from r²SCAN, by VASP, on its structure and magnetic order from r²SCAN, with the screening's full dependence on frequency and without spin–orbit coupling or phonons.", "The shifts are those of like states in self-consistent r²SCAN+U, at the edges' k-points and others near them in energy. That run has a U of 4 eV, starts from the collinear filling of the d orbitals, and tries no other."], "by_quantity": ["band gap, least direct gap: G₀W₀ from r²SCAN", "band gap: G₀W₀ from r²SCAN with spin–orbit coupling"], "spin_orbit_shift_from": {"band gap": "r²SCAN+U"}, "in_general": "One step of many-body perturbation theory corrects each spin's band edges, in the ground state's magnetic order. Multiplets and phonons are left out, as is spin–orbit coupling unless named. Against 15 magnets' measured, mostly optical gaps, G₀W₀ from r²SCAN missed by 0.35 eV on average. From HSE06 it was near for Mn²⁺, and otherwise 0.8–1.8 eV too wide. In one more, nearly gapless in r²SCAN, both were far too narrow. VASP calculates every self-energy. Our own scripts extrapolate its results in mesh and basis, carry the basis's effect from state to state by a fit, interpolate between k-points, and add spin–orbit shifts from r²SCAN+U, or else PBEsol+U.", "caveats": ["In tests on several magnets, a second GW code with other pseudopotentials gave gaps up to 0.6 eV wider or narrower, which the stated numerical error doesn't cover."]}, "caution": "Some of these results are doubtful; see the notes after them.", "values": {"band_gap_by_G₀W₀_from_r²SCAN_in_eV": 2.88, "least_direct_gap_within_one_spin_by_G₀W₀_from_r²SCAN_in_eV": 3.18, "splitting_of_the_conduction_edge_between_the_spins_by_G₀W₀_from_r²SCAN_in_eV": 0, "splitting_of_the_valence_edge_between_the_spins_by_G₀W₀_from_r²SCAN_in_eV": 0, "edges_in_opposite_spins_by_G₀W₀_from_r²SCAN": false, "band_gap_of_the_r²SCAN_run_from_which_G₀W₀_starts_in_eV": 1.71, "margin_from_the_conduction_edge_up_to_the_lowest_empty_d_level_by_G₀W₀_from_r²SCAN_in_eV": 0, "band_gap_by_G₀W₀_from_r²SCAN_with_spin–orbit_coupling_in_eV": 2.87, "splitting_of_the_conduction_edge_between_the_spins_by_G₀W₀_from_r²SCAN_with_spin–orbit_coupling_in_eV": 0, "margin_from_the_conduction_edge_up_to_the_lowest_empty_d_level_by_G₀W₀_from_r²SCAN_with_spin–orbit_coupling_in_eV": 0}, "structure": {"cell": {"a": 5.169}, "sites": [["Mn", "4a", 0, 0, 0], ["S", "4b", 0.5, 0.5, 0.5]], "relaxed_in": "r²SCAN", "starting_structure": "a measured one from the Crystallography Open Database"}, "notes_on_the_results": {"notes": ["G₀W₀ from r²SCAN, by VASP, on its structure and magnetic order from r²SCAN, with the screening's full dependence on frequency and without spin–orbit coupling or phonons.", "Band gap by G₀W₀: 2.88 eV, indirect. The least direct gap is 3.18 eV. That is in the zone of the magnetic cell, which is twice as large as the crystal's primitive cell and folds its bands.", "By their charge within the atoms' spheres, the states at the top are 42% S p and 31% Mn d, and those at the bottom 63% Mn d. In these runs r²SCAN's own gap is 1.71 eV. The electrons' permittivity ε∞, in the RPA on r²SCAN's orbitals, is 9.1 on the finest mesh, and 6.6 on the one before. The quasiparticles' weights Z are 0.74 at the top and 0.72 at the bottom.", "Convergence: meshes of 16 and 32 k-points, with the screening and the empty bands cut off at 100 eV, put the two edge states 3.04 eV apart. Extrapolating the mesh changes that by −0.01 eV, and extrapolating the basis by −0.15 eV. These steps are numerical, and only their sum is G₀W₀'s gap. The basis's effect was found on a coarse mesh, with cutoffs of up to 400 eV, and carried to these states by a fit on their orbitals. The gap's numerical error is about ±0.07 eV, mostly from the basis.", "With spin–orbit coupling and the spins along c, the gap is 2.87 eV. The shifts are those of like states in self-consistent r²SCAN+U, at the edges' k-points and others near them in energy. That run has a U of 4 eV, starts from the collinear filling of the d orbitals, and tries no other."], "on_the_method": {"caveats": ["Its least direct gap is in the zone of its magnetic cell, which is larger than the crystal's primitive cell and folds its bands, so an indirect gap can appear direct.", "The gap's numerical error is about ±0.07 eV, mostly from the basis."], "uncertainty_of_the_calculation": {"band gap": "0.07 eV"}}}, "run_times": {"this_calculation": ["VASP, G₀W₀@r²SCAN quasiparticle energies with their ground state, 5 runs (4 atoms, spin-polarised): from 44 s (4 k-points, 176 bands, 100 eV screening cutoff) to 4.9 min (4 k-points, 1,280 bands, 400 eV screening cutoff) on 16 vCPUs, summing to 10 min.", "VASP, r²SCAN+U band energies with and without spin–orbit coupling, including ground states in r²SCAN and r²SCAN+U (4 atoms, 4 k-points, spin-polarised): 1.7 min on 16 vCPUs (AMD EPYC).", "Together these used 3.2 vCPU-hours."]}}